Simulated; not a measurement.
{"formula": "Cu2MgTiS4", "space_group": "I-42m", "property": "electric field gradients and quadrupole couplings", "method": {"name": "r²SCAN", "program": "dft", "known_error": "In our tests on 74 crystals, 83 quadrupole couplings of various elements lay typically 10% from the measured ones, and within 25% four times in five, though small ones can be far off."}, "notes": ["The gradients are for atoms at rest. Vzz is the tensor's principal value of largest size. A coupling is the size of eQVzz/h, for the isotope's tabulated quadrupole moment Q (Stone, IAEA, INDC(NDS)-0833, 2021).", "The remaining notes are on the crystal's structure and ground state.", "r²SCAN puts Cu's and Ag's filled d levels too high, so such a compound's gap is typically 0.6 to 1.1 eV too narrow, and can close."], "caution": "Some of these results are doubtful; see the notes after them.", "values": {"sites": {"Cu": {"Vzz_1e21_V_per_m2": -0.72, "asymmetry": 0.0, "Vzz_axis": "along c", "isotope": "63Cu", "quadrupole_coupling_size_MHz": 3.85, "highest_NQR_line_MHz": 1.92}, "Mg": {"Vzz_1e21_V_per_m2": 0.49, "asymmetry": 0.0, "isotope": "25Mg", "quadrupole_coupling_size_MHz": 2.34, "highest_NQR_line_MHz": 0.703}, "Ti": {"Vzz_1e21_V_per_m2": -0.183, "asymmetry": 0.0, "isotope": "49Ti", "quadrupole_coupling_size_MHz": 1.09, "highest_NQR_line_MHz": 0.234}, "S": {"Vzz_1e21_V_per_m2": 1.8, "asymmetry": 0.95, "isotope": "33S", "quadrupole_coupling_size_MHz": 3.02, "highest_NQR_line_MHz": 1.72}}}, "structure": {"cell": {"a": 5.466, "c": 10.481}, "sites": [["Cu", "4d", 0, 0.5, 0.25], ["Mg", "2a", 0, 0, 0], ["Ti", "2b", 0, 0, 0.5], ["S", "8i", 0.2373, 0.2373, 0.3694]], "relaxed_in": "r²SCAN", "starting_structure": "a calculated one from the Alexandria database"}, "ground_state": {"method": "r²SCAN", "program": "dft", "energy_above_hull_meV_per_atom": 45, "magnetic_order": "none"}, "notes_on_the_results": {"notes": ["By Löwdin's projections, Cu's d orbitals hold 9.77 electrons, and dxy + dx²−y² − (dxz + dyz)/2 − dz² is −0.03, with z along the axis of Vzz. These counts move charge from anions to cations, so they compare only between sites with like neighbours, and to about 0.03 electron. A positive imbalance makes Vzz more positive, but uneven p orbitals, which aren't counted, often outweigh it.", "Where the asymmetry is near 1, Vzz's sign and axis say little."]}, "run_times": {"this_property": ["r²SCAN single point with electric field gradients (8 atoms, 245 k-points): 12 s on 4 vCPUs (AMD EPYC).", "r²SCAN single point (8 atoms, 245 k-points): 13 s on 4 vCPUs (AMD EPYC).", "Together these used 1.7 vCPU-minutes."]}}